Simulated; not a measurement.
{"formula": "YMg2Ga6", "space_group": "P6/mmm", "property": "optical response and colour of a metal", "method": {"name": "r²SCAN", "program": "dft", "known_error": "In our tests on 21 metals, its reflectance near 633 nm missed the measured one by 4 percentage points in the median, but by 19 to 28 in copper, TiN and AuAl₂, and in an earlier test by 38 in VN."}, "notes": ["The spectrum is that of independent particles, without local fields or spin–orbit coupling. The free electrons' damping isn't calculated, but taken as 0.1 eV. The transitions between bands are smeared by 0.1 eV, and their lifetimes, which would smooth peaks and dips, are left out.", "A reflectance is a flat surface's at normal incidence, and the colour is that of its mirror reflection in daylight. They and ε are means over polarisations. The film is free-standing and has that mean ε, and the sunlight is AM1.5G. The sphere is far smaller than the wavelength, and a value for a range is a mean over photon energy.", "The lowest plasmon is taken as the first energy at which ε₁ rises through zero with an ε₂ under 2, or under 5 if that zero is sharp. The strongest peak of energy loss can lie far higher. Over 8 eV ε₁ often grazes zero, so the plasmon can be many eV wide, and another zero could have counted. Its energy hasn't been tested against measurement."], "structure": {"cell": {"a": 7.633, "c": 3.375}, "sites": [["Y", "1a", 0, 0, 0], ["Mg", "2c", "1/3", "2/3", 0], ["Ga", "6k", 0.3375, 0, 0.5]], "relaxed_in": "r²SCAN", "starting_structure": "a calculated one from the Alexandria database"}, "values": {"unscreened_plasma_energy_of_free_electrons_eV": 6.57, "least_unscreened_plasma_energy_over_polarisations_eV": 6.31, "polarisation_of_plasmon_and_onset": "along c", "lowest_plasmon_eV": 14.27, "interband_onset_eV": null, "reflectance_percent": {"450 nm": 71, "550 nm": 72, "633 nm": 70, "650 nm": 71}, "permittivity_at_633_nm": {"ε1": -13, "ε2": 30}, "interband_ε2": {"0.5 eV": 65, "0.75 eV": 45, "1 eV": 48, "1.25 eV": 35, "1.5 eV": 37, "2 eV": 29, "3 eV": 15, "5 eV": 4.8}, "plasmonic_quality_−ε1/ε2_at_633_nm": 0.43, "colour_CIELAB": {"L*": 88, "a*": -2, "b*": 0, "C*": 2}, "sunlight_absorbed_by_an_opaque_piece_percent": 27, "daylight_through_a_10_nm_film_percent": 13, "width_of_hyperbolic_range_eV": 0.0, "absorption_of_a_small_sphere_in_water_um2_per_um3": {"400 to 700 nm": 9.8, "700 to 1350 nm": 3.2}, "mean_interband_ε2_from_800_to_2500_nm": 43}, "ground_state": {"method": "r²SCAN", "program": "dft", "energy_above_hull_meV_per_atom": 85, "magnetic_order": "none"}, "notes_on_the_results": {"notes": ["The free electrons' plasma energy is 6.57 eV (6.3 across c and 7.1 along c). The plasmon is given for light polarised along c, where the crystal conducts best. With the transitions between bands, the lowest plasmon lies at 14.27 eV, where that polarisation's ε₁ rises through zero and ε₂, with the free electrons' part, is 0.19.", "For light polarised along c, the ε₂ of the transitions between bands is already over 1 at 0.3 eV, the lowest energy that is looked at, so no onset is given. A clear window, in which it stays under 1 just above the plasmon, is looked for only where the plasmon lies under 5 eV.", "At 633 nm, by axis, ε is −7.2 + 34i across c and −24 + 20i along c. Depending on the polarisation, it reflects 66% across c and 79% along c, a contrast of 13 points.", "The absorption of a small sphere of it in water has no strong, clear peak between 0.5 and 5 eV, but rises to 67 μm² per μm³ by 5 eV. The sphere's plasmon needs ε₁ near −3.5 and a small ε₂."]}, "run_times": {"this_property": ["r²SCAN single point with independent-particle optics (9 atoms, 468 k-points, 112 bands, k·p interpolation between the k-points): 69 s on 4 vCPUs (AMD EPYC)."]}}